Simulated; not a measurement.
{"formula": "YAlO3", "space_group": "R-3c", "property": "electronic permittivity and Born charges", "method": {"name": "HSE06 perturbation theory, with the ions held, on the structure from r²SCAN", "program": "dft", "known_error": "In our tests of HSE06 on 19 crystals without moments, the electronic permittivity was typically 2% from the measured one, and at worst 35% too low."}, "notes": ["The indices and the reflectance, at normal incidence, hold well below the gap and above the vibrations, and the polarisability is by Clausius and Mossotti's relation. A single permittivity is a mean over directions, and the single index and the reflectance follow from the mean electronic permittivity. The principal indices are listed lowest first, and the birefringence is their spread.", "Tensors have x along a and y in the plane of a and b, and a Born tensor is that of the atom at its site's listed position, with a row for each direction of the field.", "The structure's stability wasn't tested in HSE06.", "The remaining notes are on the crystal's structure and ground state.", "The gap in r²SCAN is typically 20 to 30% too narrow, by our tests."], "caution": "The crystal's structure or ground state is in some doubt; see the notes after the results.", "structure": {"cell": {"a": 5.261, "c": 12.638}, "sites": [["Y", "6a", 0, 0, 0.25], ["Al", "6b", 0, 0, 0], ["O", "18e", 0.4264, 0, 0.25]], "relaxed_in": "r²SCAN", "starting_structure": "a calculated one from the Open Quantum Materials Database"}, "values": {"electronic_permittivity": 3.81, "refractive_index": 1.95, "principal_refractive_indices": [1.924, 1.964, 1.964], "birefringence": 0.04, "reflectance_below_the_gap": 0.104, "electronic_polarisability_Å3_per_formula_unit": 5.82, "electronic_permittivity_tensor": [[3.86, 0, 0], [0, 3.86, 0], [0, 0, 3.7]], "born_charges_e": [{"site": "Y", "mean": 3.92, "tensor": [[4.02, 0, 0], [0, 4.02, 0], [0, 0, 3.73]]}, {"site": "Al", "mean": 2.94, "tensor": [[3.01, 0.19, 0], [-0.19, 3.01, 0], [0, 0, 2.81]]}, {"site": "O", "mean": -2.29, "tensor": [[-2.35, 0, 0], [0, -2.33, -0.09], [0, -0.12, -2.18]]}]}, "measured": ["Measured on YAlO3 (orthorhombic distorted perovskite (Pbnm), Pnma): electronic permittivity 3.677 (single crystal, along a, 300 K, spectroscopic ellipsometry).", "Measured on YAlO3 (orthorhombic distorted perovskite (Pbnm), Pnma): electronic permittivity 3.625 (single crystal, along b, 300 K, spectroscopic ellipsometry).", "Measured on YAlO3 (Pnma): refractive index 1.95 (single crystal, at 370 nm, Ce-activated).", "Measured on YAlO3 (orthorhombic, Pnma): refractive index 1.938 (single crystal, at 589 nm, birefringent).", "Measured on YAlO3 (Pnma): size of the birefringence 0.017 (single crystal, at 589 nm)."], "ground_state": {"method": "r²SCAN", "program": "dft", "energy_above_hull_meV_per_atom": 26, "magnetic_order": "none"}, "notes_on_the_results": {"notes": ["The remaining notes are on the crystal's structure and ground state.", "The crystal lies 26 meV per atom above another structure of this formula, one from the Materials Project in space group Pnma."]}, "run_times": {"this_property": ["HSE06 single point (10 atoms, 3×3×3 k-mesh): 6 s on 16 vCPUs (AMD EPYC).", "HSE06 DFPT permittivity and Born charges with their ground state (10 atoms, 3×3×3 k-mesh, 4×4×4 k-mesh for the field's response in a reduced basis, 8×8×8 k-mesh for the sum of the electric susceptibility, 3×3×3 k-mesh for the exact exchange in that response): 3.4 min on 16 vCPUs (AMD EPYC).", "Together these used 56 vCPU-minutes."]}}